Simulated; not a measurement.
{"formula": "C32H30N4O4", "space_group": "P-1", "property": "relaxed structure and formation energy", "method": {"name": "r²SCAN+rVV10", "program": "dft", "known_error": "On molecular and organic crystals with hydrogen in our tests, none with a Hubbard U, it put 14 formation energies 0.1 eV per atom below their measured enthalpies, and made volumes 5% too small, on average. Its competing phases and elements may have used any of our builds. Put on one zero, their energies agreed within 0.13 meV per atom in nine of ten, but about one magnetic run in fifty ended in another state."}, "notes": ["The hull is built from a list of measured and predicted phases of these elements, in the same method. Most of those were relaxed by a learned potential and then loosely by DFT, which in a few left the potential's cell as it was.", "The formation energy leaves out zero-point energy, which matters with so much hydrogen.", "The cohesive energy is relative to free atoms, and not to free molecules.", "An organic compound can lie far above the hull and still keep, since its bonds change only over high barriers.", "The groups are judged by their atoms' distances, and leave out bonds to metals.", "A label such as C1 counts that element's sites, in the structure's order.", "The formation energy is relative to graphite, H₂ molecules, O₂ molecules and N₂ molecules.", "Our list of phases has no other structure of this formula, so none was compared.", "In a crystal of molecules, the gap in r²SCAN+rVV10 was typically 35 to 45% narrower than by G₀W₀ in our tests."], "values": {"formation_energy_eV_per_atom": -0.092, "energy_above_hull_meV_per_atom": 224, "cohesive_energy_eV_per_atom": 5.05, "band_gap_eV": 3.53, "gap_is_direct": false, "least_direct_gap_eV": 3.55, "density_g_per_cm3": 1.34, "volume_Å3_per_atom": 9.44, "magnetic_order": "none", "covalent_groups_of_non_metals_per_formula_unit": {"C28H22N4O2": 1, "C4H8O2": 1}, "dimensions_of_bonding": 0, "is_polar": false, "nearest_neighbours_Å": {"H–O": 0.98, "C–H": 1.08, "C–N": 1.33, "C–C": 1.38, "C–O": 1.42}, "neighbours": {"C1, C2, C4, C6, C8, C13, C14 and C16": "1 H at 1.08 to 1.09 Å and 2 C at 1.38 to 1.40 Å (C–C–C 118 to 121°)", "C3": "3 C (2 at 1.39 and 1 at 1.53 Å)", "C5": "1 O at 1.42 Å and 3 C at 1.53 Å", "C7 and C9": "1 N at 1.33 Å and 2 C at 1.39 to 1.53 Å", "C10 and C12": "1 H at 1.09 Å, 1 N at 1.34 Å and 1 C at 1.38 to 1.39 Å (N–C–C 123°)", "C11 and C15": "2 H at 1.09 to 1.10 Å (109 to 110° apart), 1 O at 1.43 Å and 1 C at 1.51 Å (O–C–C 110 to 111°)", "H1": "1 O at 0.98 Å, facing 1 N at 1.95 Å (O–H···N 119°)", "H2, H3, H4, H5, H6, H7, H8, H9, H10, H11, H12, H13, H14 and H15": "1 C at 1.08 to 1.10 Å", "O1": "1 H at 0.98 Å and 1 C at 1.42 Å", "O2": "2 C at 1.43 Å (110° apart)", "N1 and N2": "2 C at 1.33 to 1.34 Å (118 to 119° apart)"}, "lowest_mixture_of_other_formulas": [{"formula": "C", "share_of_atoms": 0.421}, {"formula": "NH3·H2O", "space_group": "Pbca", "share_of_atoms": 0.4, "formation_energy_eV_per_atom": -0.675}, {"formula": "CH4", "space_group": "I-43m", "share_of_atoms": 0.179, "formation_energy_eV_per_atom": -0.258, "structure_is_from": "the Materials Project"}], "energy_above_that_mixture_meV_per_atom": 224}, "structure": {"cell": {"a": 8.002, "b": 8.772, "c": 10.7, "alpha": 93.46, "beta": 108.55, "gamma": 109.18}, "sites": [["C", "2i", 0.0058, 0.1206, 0.205], ["C", "2i", 0.0283, 0.0454, 0.8019], ["C", "2i", 0.0444, 0.569, 0.8941], ["C", "2i", 0.0704, 0.5958, 0.1262], ["C", "2i", 0.0918, 0.6377, 0.7768], ["C", "2i", 0.1148, 0.6641, 0.0217], ["C", "2i", 0.1376, 0.8232, 0.7931], ["C", "2i", 0.2042, 0.1498, 0.8053], ["C", "2i", 0.2546, 0.5932, 0.7611], ["C", "2i", 0.3377, 0.0826, 0.8025], ["C", "2i", 0.3532, 0.852, 0.4834], ["C", "2i", 0.3566, 0.4732, 0.6183], ["C", "2i", 0.4233, 0.6255, 0.8681], ["C", "2i", 0.4379, 0.4223, 0.1535], ["C", "2i", 0.4573, 0.0943, 0.4031], ["C", "2i", 0.4721, 0.501, 0.2811], ["H", "2i", 0.0273, 0.4639, 0.4111], ["H", "2i", 0.0817, 0.9084, 0.1987], ["H", "2i", 0.1273, 0.6711, 0.2249], ["H", "2i", 0.1418, 0.2067, 0.2104], ["H", "2i", 0.2039, 0.7929, 0.0401], ["H", "2i", 0.2364, 0.2804, 0.809], ["H", "2i", 0.2545, 0.8923, 0.5158], ["H", "2i", 0.2924, 0.7188, 0.4525], ["H", "2i", 0.3227, 0.4131, 0.5169], ["H", "2i", 0.3048, 0.399, 0.0722], ["H", "2i", 0.3671, 0.5397, 0.3023], ["H", "2i", 0.3613, 0.1411, 0.4334], ["H", "2i", 0.4448, 0.6873, 0.9658], ["H", "2i", 0.475, 0.1589, 0.8015], ["H", "2i", 0.4748, 0.1387, 0.3132], ["O", "2i", 0.0716, 0.4368, 0.3407], ["O", "2i", 0.3743, 0.9194, 0.3687], ["N", "2i", 0.2222, 0.5198, 0.6387], ["N", "2i", 0.3068, 0.9223, 0.7977]], "relaxed_in": "r²SCAN+rVV10", "before_relaxation": {"source": "a measured one from the Crystallography Open Database", "space_group": "P-1", "cell": {"a": 8.074, "b": 8.886, "c": 10.796, "alpha": 94.18, "beta": 107.25, "gamma": 108.94}, "sites": [["C", "2i", 0.0102, 0.1339, 0.2303], ["C", "2i", 0.0305, 0.0305, 0.7819], ["C", "2i", 0.0413, 0.5622, 0.8923], ["C", "2i", 0.0651, 0.6004, 0.1216], ["C", "2i", 0.0862, 0.6238, 0.7731], ["C", "2i", 0.1062, 0.6619, 0.0153], ["C", "2i", 0.1327, 0.8073, 0.7868], ["C", "2i", 0.2117, 0.1316, 0.8087], ["C", "2i", 0.2464, 0.5777, 0.755], ["C", "2i", 0.3435, 0.0631, 0.8234], ["C", "2i", 0.3446, 0.8679, 0.491], ["C", "2i", 0.3515, 0.4632, 0.6121], ["C", "2i", 0.4105, 0.6071, 0.8588], ["C", "2i", 0.4518, 0.4383, 0.1645], ["C", "2i", 0.4682, 0.0945, 0.4054], ["C", "2i", 0.4821, 0.513, 0.2903], ["H", "2i", 0.0476, 0.4695, 0.4054], ["H", "2i", 0.0652, 0.9265, 0.228], ["H", "2i", 0.1101, 0.6702, 0.2048], ["H", "2i", 0.1348, 0.2061, 0.2501], ["H", "2i", 0.1794, 0.7732, 0.0266], ["H", "2i", 0.2442, 0.2455, 0.8168], ["H", "2i", 0.2719, 0.9199, 0.5257], ["H", "2i", 0.2755, 0.7494, 0.4696], ["H", "2i", 0.3309, 0.4122, 0.5256], ["H", "2i", 0.3381, 0.4185, 0.0953], ["H", "2i", 0.3907, 0.5471, 0.309], ["H", "2i", 0.3983, 0.1517, 0.4381], ["H", "2i", 0.4277, 0.6577, 0.9447], ["H", "2i", 0.4685, 0.1328, 0.841], ["H", "2i", 0.4852, 0.1335, 0.3248], ["O", "2i", 0.0773, 0.4541, 0.3386], ["O", "2i", 0.3651, 0.9251, 0.3742], ["N", "2i", 0.217, 0.5084, 0.6331], ["N", "2i", 0.3077, 0.9035, 0.8145]]}}, "measured": ["Measured at 100 K: a = 8.074 Å, b = 8.886 Å, c = 10.796 Å, α = 94.18°, β = 107.25° and γ = 108.94° (Katzsch and Weber, CrystEngComm, 2015; COD 7219670). The relaxed volume is 3.8% smaller. In the measured cell, the relaxed fractional coordinates put every atom but H within 0.30 Å of its measured place, and every H within 0.51 Å. A measured place of H is often rough, above all where it was found with X-rays, which hardly see H and put it too near the atom that it is bonded to."], "notes_on_the_results": {"notes": ["DFT reaches this structure both by itself and after a learned potential has taken the relaxation's first steps. No distortion of lower symmetry was looked for, except any that an order of spins or orbitals brings, so the crystal may be unstable against one.", "The strongest bonds, judged by their lengths, form separate C₂₈H₂₂O₂N₄ and C₄H₈O₂ groups, and the shortest contact between those is H–H at 2.18 Å. That joins two of one kind of part, and not parts of different kinds. Between atoms other than H it is O–N at 2.97 Å.", "No moments survive from a start with parallel spins.", "The band gap is indirect, from the zone-boundary point k = (0.5, 0, −0.5) to Γ. The least direct gap lies at the zone-boundary point k = (0.5, 0, 0). Here k is in the reciprocal axes of the conventional cell."]}, "run_times": {"relaxation_and_ground_state": ["The learned potential PET-MAD, first guess at the structure, which DFT may not use (70 atoms): 34 s on 4 vCPUs (Intel Xeon).", "r²SCAN+rVV10 single point, 2 runs (70 atoms, spin-polarised): 17 s (18 k-points) and 35 s (12 k-points) on 16 vCPUs.", "r²SCAN+rVV10 relaxation, 3 runs (70 atoms): from 20 s (75 k-points, 2 steps) to 61 s (12 k-points, 18 steps) on 16 vCPUs, summing to 1.9 min.", "r²SCAN+rVV10 single point with band energies, 2 runs (70 atoms, 18 k-points): 23 s (bands at 52 k-points) and 34 s (bands at 95 k-points) on 16 vCPUs (AMD EPYC).", "Together these used 62 vCPU-minutes."]}}